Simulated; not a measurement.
{"formula": "Mg2Mn3O8", "space_group": "C2/m", "property": "refractive index and optical absorption", "method": {"name": "r²SCAN+U by independent particles, moved to HSE06's gap, without excitons, local fields, phonons or spin–orbit coupling", "program": "dft", "known_error": "We have no test on magnets, and in our tests on 54 other crystals with direct gaps over 1.2 eV, it missed the refractive index measured below the gap by 3% on average."}, "notes": ["In a magnet one shift for all transitions is crude, and those within an ion's own shell, which colour many such crystals, are missing.", "The onsets share the error of HSE06's gap. In our tests on 44 magnetic insulators of 3d metals, HSE06 missed the measured gap, mostly an edge of absorption, by 0.7 eV on average, and was usually too wide.", "The remaining notes are on the crystal's structure and ground state.", "In our tests on oxides, the gap in r²SCAN with a U missed measured ones by 0.5 eV on average, and was about as often too wide as too narrow.", "r²SCAN+U can choose the wrong magnetic order, or give one to a crystal that really has none."], "structure": {"cell": {"a": 10.092, "b": 5.678, "c": 4.829, "beta": 107.95}, "sites": [["Mg", "4i", 0.279, 0, 0.8577], ["Mn", "2a", 0, 0, 0], ["Mn", "4h", 0, 0.2604, 0.5], ["O", "4i", 0.1036, 0, 0.4016], ["O", "4i", 0.3932, 0, 0.5777], ["O", "8j", 0.1133, 0.2268, 0.8921]], "relaxed_in": "r²SCAN+U (U = 1.7 eV on Mn)", "starting_structure": "a calculated one from the Materials Project"}, "values": {"refractive_index_at_long_wavelengths": 2.25, "electronic_permittivity": 5.07, "refractive_index_at_589_nm": 2.35, "refractive_index_at_589_nm_by_polarisation": {"nearly perpendicular to the bc plane": 2.24, "at 3° from c": 2.4, "along b": 2.42}, "birefringence_at_long_wavelengths": 0.156, "birefringence_at_589_nm": 0.177, "abbe_number": 16, "onset_of_direct_absorption_at_1_per_μm_eV": 3.81, "onset_above_band_gap_eV": 0.11, "onset_of_direct_absorption_at_10_per_μm_eV": 4.1, "direct_absorption_at_589_nm_per_μm": 0, "efficiency_of_an_ideal_solar_cell_0.5_μm_thick_by_direct_absorption_percent": 0.2}, "ground_state": {"method": "r²SCAN+U", "program": "dft", "energy_above_hull_meV_per_atom": 6, "magnetic_order": "antiferromagnetic"}, "notes_on_the_results": {"notes": ["Every transition is moved up by 1.19 eV, which makes the least direct gap 3.80 eV, as in HSE06. The band gap in HSE06 is 3.70 eV, and without phonons nothing is absorbed between the two.", "The transition across r²SCAN+U's least direct gap is weak: its Kane energy 2|p|²/m is 0.10 eV, as a mean over polarisations. The first transition at that point whose mean Kane energy is 1 eV or more lies 1.40 eV higher.", "Some polarisation reaches 1 per μm at 3.80 eV, and at 3.94 eV all of them do, a spread of 0.14 eV. The first polarisation lies at 46° from a and the last at 43° from b, 82° apart.", "Up to 11 eV, the mean ε₂, smoothed, has a peak of 9.3 at 5.3 eV.", "The remaining notes are on the crystal's structure and ground state.", "The crystal lies 6 meV per atom above another structure of this formula, one built by analogy with a form of Ca₂Pt₃O₈, in space group R-3m."]}, "run_times": {"this_property": ["HSE06 single point with band energies (26 atoms, 30 k-points, bands at 10 k-points, spin-polarised): 61 s on 16 vCPUs (AMD EPYC).", "r²SCAN+U single point with independent-particle optics, 2 runs (26 atoms, 192 k-points, spin-polarised): 1.8 min (1 k-point for the optics, 68 empty bands) and 44 min (94 empty bands) on 16 vCPUs (AMD EPYC).", "Together these used 13 vCPU-hours."]}}